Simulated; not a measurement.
{"formula": "PbBi4S7", "space_group": "Cm", "property": "refractive index and optical absorption", "method": {"name": "r²SCAN with spin–orbit coupling, by independent particles, with the shift that would give HSE06's gap without the coupling, and without excitons, local fields or phonons", "program": "dft", "known_error": "In our tests it missed 15 measured gaps of compounds of Tl, Pb or Bi by 0.4 eV on average, mostly too low, and eight refractive indices were 4% too high."}, "notes": ["Each transition is smeared by 0.1 eV, which limits how well an onset is placed.", "The remaining notes are on the crystal's structure and ground state.", "The ground state's two gaps alone don't show whether spin–orbit coupling has inverted the bands.", "Without spin–orbit coupling, the gap in r²SCAN+rVV10 of a compound of Pb, Bi or Po can be far wider than the real one, as it is in PbTe and Bi₂Te₃.", "With spin–orbit coupling a gap in r²SCAN+rVV10 is usually too narrow, unless the bands are inverted, so it needn't be nearer the real one than the gap without."], "caution": "The crystal's structure or ground state is in some doubt; see the notes after the results.", "values": {"refractive_index_at_long_wavelengths": 3.82, "electronic_permittivity": 14.6, "refractive_index_at_589_nm": 4.59, "refractive_index_at_589_nm_by_polarisation": {"perpendicular to the ab plane": 4.1, "along b": 4.89, "along a": 4.77}, "birefringence_at_long_wavelengths": 0.527, "birefringence_at_589_nm": 0.783, "abbe_number": null, "onset_of_direct_absorption_at_1_per_μm_eV": 1.02, "onset_above_band_gap_eV": 0.21, "onset_of_direct_absorption_at_10_per_μm_eV": 1.68, "direct_absorption_at_589_nm_per_μm": 30, "efficiency_of_an_ideal_solar_cell_0.5_μm_thick_by_direct_absorption_percent": 22.9}, "structure": {"cell": {"a": 13.306, "b": 4.003, "c": 12.08, "beta": 105.25}, "sites": [["Pb", "2a", 0, 0, 0], ["Bi", "2a", 0.222, 0, 0.7751], ["Bi", "2a", 0.3345, 0, 0.2129], ["Bi", "2a", 0.4632, 0, 0.6362], ["Bi", "2a", 0.6427, 0, 0.3686], ["S", "2a", 0.0735, 0, 0.5596], ["S", "2a", 0.2888, 0, 0.4284], ["S", "2a", 0.3529, 0, 0.9938], ["S", "2a", 0.6077, 0, 0.8425], ["S", "2a", 0.6843, 0, 0.1635], ["S", "2a", 0.8628, 0, 0.7359], ["S", "2a", 0.9948, 0, 0.2465]], "relaxed_in": "r²SCAN+rVV10", "starting_structure": "a calculated one from the Materials Project"}, "ground_state": {"method": "r²SCAN+rVV10", "program": "dft", "energy_above_hull_meV_per_atom": 8, "magnetic_order": "none"}, "notes_on_the_results": {"notes": ["Every transition is moved up by 0.28 eV, which without the coupling would make the least direct gap 1.49 eV, as in HSE06. The coupling narrows r²SCAN's least direct gap by 0.64 eV, to 0.57 eV, which the shift makes 0.85 eV. It narrows r²SCAN's band gap by 0.68 eV, and the same change turns the 1.49 eV in HSE06 into 0.81 eV.", "Some polarisation reaches 1 per μm at 0.89 eV, and at 1.08 eV all of them do, a spread of 0.19 eV. The first polarisation lies at 13° from a and the last at 28° from c, 90° apart.", "Up to 8 eV, the mean ε₂, smoothed by 0.1 eV, has a peak of 20 at 2.9 eV.", "Light of 589 nm lies above the direct gap, so the index there is the real part of a complex one, which we haven't tested and which can change fast with the wavelength. The mean index doesn't rise from 656 nm to 486, where it is 4.82 and 4.45, so it has no Abbe number.", "Sunlight (AM1.5G) offers 54.1 mA/cm² above the band gap of 0.81 eV, of which a film 500 nm thick on a mirror, with no reflection at its front, absorbs 47.8. With only the radiative loss of a perfect absorber with that gap, a film's efficiency would be 22.9%.", "Without the coupling, by the same functional and shift, absorption would reach 1 per μm at 1.78 eV, which is 0.29 eV above its band gap of 1.49 eV; the spread between polarisations would be 0.36 eV; at 589 nm the absorption would be 2.7 per μm and the index 4.49; a film's efficiency would be 24.0%.", "The remaining notes are on the crystal's structure and ground state.", "Learned potentials relaxed some other structures of this formula and put them higher, and DFT didn't calculate them, so one may still be lower."]}, "run_times": {"this_property": ["r²SCAN single point, 2 runs (12 atoms): 23 s (120 k-points) and 26 s (36 k-points) on 4 vCPUs (Intel Xeon).", "r²SCAN single point with band energies (12 atoms, 36 k-points, bands at 70 k-points): 17 s on 16 vCPUs (Intel Xeon).", "r²SCAN single point with band energies, 2 runs (12 atoms, 36 k-points): 16 s (bands at 15 k-points) and 22 s (bands at 26 k-points) on 4 vCPUs (Intel Xeon).", "HSE06 single point with band energies (12 atoms, 60 k-points, bands at 6 k-points): 60 s on 16 vCPUs (Intel Xeon).", "r²SCAN+SOC single point with band energies (12 atoms, 36 k-points, with a search for the band edges over many further k-points): 30 s on 16 vCPUs (Intel Xeon).", "r²SCAN+SOC single point with independent-particle optics (12 atoms, 135 k-points, 1,080-point k-mesh for the optics, 230 bands): 12 min on 16 vCPUs (Intel Xeon).", "r²SCAN single point with independent-particle optics (12 atoms, 135 k-points, 1,080-point k-mesh for the optics, 115 bands): 2.7 min on 16 vCPUs (Intel Xeon).", "r²SCAN single point with independent-particle optics (12 atoms, 80 k-points, 40-point k-mesh for the optics, 115 bands, k·p interpolation between the k-points): 1.7 min on 4 vCPUs (Intel Xeon).", "Together these used 4.5 vCPU-hours."]}}